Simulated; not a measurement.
{"formula": "Sr4Pd3Sn", "space_group": "Pmm2", "property": "electric field gradients and quadrupole couplings", "method": {"name": "r²SCAN", "program": "our DFT code", "known_error": "In our tests on 74 crystals, 83 quadrupole couplings of various elements lay typically 10% from the measured ones, and within 25% four times in five, though small ones can be far off."}, "notes": ["The gradients are for atoms at rest. Vzz is the tensor's principal value of largest size. A coupling is the size of eQVzz/h, for the isotope's tabulated quadrupole moment Q (Stone, IAEA, INDC(NDS)-0833, 2021). A site's number counts its element's sites in the structure's order.", "Spin–orbit coupling is left out, which can move the gradients at and beside Sn. In our tests it moved some heavy elements' by next to nothing, and Bi's in Bi₂Se₃ by over half."], "caution": "Some of these results are doubtful; see the notes after them.", "structure": {"cell": {"a": 4.407, "b": 4.727, "c": 11.391}, "sites": [["Sr", "1a", 0, 0, 0], ["Sr", "1b", 0, 0.5, 0.3034], ["Sr", "1c", 0.5, 0, 0.5145], ["Sr", "1d", 0.5, 0.5, 0.7758], ["Pd", "1a", 0, 0, 0.7125], ["Pd", "1b", 0, 0.5, 0.5782], ["Pd", "1c", 0.5, 0, 0.2042], ["Sn", "1d", 0.5, 0.5, 0.09]], "relaxed_in": "r²SCAN", "starting_structure": "a calculated one from the Alexandria database"}, "values": {"sites": {"Sr1": {"Vzz_1e21_V_per_m2": 0.36, "asymmetry": 0.29, "isotope": "87Sr", "quadrupole_coupling_size_MHz": 2.66, "highest_NQR_line_MHz": 0.44}, "Sr2": {"Vzz_1e21_V_per_m2": 4.59, "asymmetry": 0.62, "isotope": "87Sr", "quadrupole_coupling_size_MHz": 33.9, "highest_NQR_line_MHz": 5.47}, "Sr3": {"Vzz_1e21_V_per_m2": -3.99, "asymmetry": 0.63, "isotope": "87Sr", "quadrupole_coupling_size_MHz": 29.5, "highest_NQR_line_MHz": 4.75}, "Sr4": {"Vzz_1e21_V_per_m2": -2.67, "asymmetry": 0.21, "isotope": "87Sr", "quadrupole_coupling_size_MHz": 19.7, "highest_NQR_line_MHz": 3.27}, "Pd1": {"Vzz_1e21_V_per_m2": 6.38, "asymmetry": 0.7, "Vzz_axis": "along a", "isotope": "105Pd", "quadrupole_coupling_size_MHz": 102, "highest_NQR_line_MHz": 28.3}, "Pd2": {"Vzz_1e21_V_per_m2": 6.16, "asymmetry": 0.91, "Vzz_axis": "along a", "isotope": "105Pd", "quadrupole_coupling_size_MHz": 98.3, "highest_NQR_line_MHz": 26.4}, "Pd3": {"Vzz_1e21_V_per_m2": -14.8, "asymmetry": 0.29, "Vzz_axis": "along b", "isotope": "105Pd", "quadrupole_coupling_size_MHz": 236, "highest_NQR_line_MHz": 69.7}, "Sn": {"Vzz_1e21_V_per_m2": 8.16, "asymmetry": 0.82}}}, "ground_state": {"method": "r²SCAN", "program": "our DFT code", "energy_above_hull_meV_per_atom": 78, "magnetic_order": "none"}, "notes_on_the_results": {"notes": ["By Löwdin's projections, Pd1's d orbitals hold 9.48 electrons, and dxy + dx²−y² − (dxz + dyz)/2 − dz² is −0.01, with z along the axis of Vzz; Pd2's d orbitals hold 9.48 electrons, and dxy + dx²−y² − (dxz + dyz)/2 − dz² is −0.01, with z along the axis of Vzz; Pd3's d orbitals hold 9.44 electrons, and dxy + dx²−y² − (dxz + dyz)/2 − dz² is +0.10, with z along the axis of Vzz. These counts move charge from anions to cations, so they compare only between sites with like neighbours, and to about 0.03 electron. A positive imbalance makes Vzz more positive, but uneven p orbitals, which aren't counted, often outweigh it.", "The gradient at Pd1, Pd2 and Pd3 is what is left of large parts that cancel. In our repeats of gradients over 0.3 × 10²¹ V/m² that passed our other checks, our DFT code's and VASP's sizes differed by over a quarter at 3 of 36 sites of Pd and 12 of 55 of Pt.", "At Sr1, Sr2, Sr3, Sr4 and Sn, a coarser mesh of k-points may change the gradient by up to a quarter, or by 0.04 × 10²¹ V/m² where it is small.", "Where the asymmetry is near 1, Vzz's sign and axis say little."]}, "run_times": {"this_property": ["Our DFT code, r²SCAN single point with electric field gradients, 2 runs (8 atoms): 25 s (792 k-points) and 35 s (1,560 k-points) on 16 vCPUs (AMD EPYC).", "Our DFT code, r²SCAN single point (8 atoms, 384 k-points): 58 s on 4 vCPUs (AMD EPYC).", "Together these used 20 vCPU-minutes."]}}